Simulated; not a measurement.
{"formula": "Cs2LiMnO4", "space_group": "Cmc2_1", "property": "band gap and magnetic moments under pressure", "method": {"name": "r²SCAN+U (U = 1.7 eV on Mn), from cells of slightly less and more volume with the shape and atoms relaxed, at 0 K", "program": "dft", "known_error": "In our tests of r²SCAN on nine mostly stiff crystals without moments, the gap's dE/d ln V was on average 1.0 eV from the measured one and its dE/dP 7 meV per GPa, though a soft crystal's error per GPa can be many times that, and those tests say nothing of a magnet's slopes."}, "notes": ["The remaining notes are on the crystal's structure and ground state.", "In our tests on oxides, the gap in r²SCAN with a U missed measured ones by 0.5 eV on average, and was about as often too wide as too narrow.", "r²SCAN+U can choose the wrong magnetic order, or give one to a crystal that really has none."], "caution": "Some of these results are doubtful; see the notes after them.", "structure": {"cell": {"a": 5.985, "b": 12.121, "c": 8.179}, "sites": [["Cs", "4a", 0, 0.0707, 0], ["Cs", "4a", 0, 0.3934, 0.1406], ["Li", "4a", 0, 0.2079, 0.4192], ["Mn", "4a", 0, 0.3017, 0.7005], ["O", "4a", 0, 0.1647, 0.6525], ["O", "4a", 0, 0.3611, 0.5121], ["O", "8b", 0.2339, 0.3366, 0.8036]], "relaxed_in": "r²SCAN+U (U = 1.7 eV on Mn)", "starting_structure": "a calculated one from the Materials Project"}, "values": {"gap_slope_with_pressure_meV_per_GPa": 5.8, "gap_slope_with_log_volume_eV": -0.19, "least_direct_gap_slope_with_log_volume_eV": 0.09, "log_moment_slope_with_log_volume": 0.05, "hydrostatic_bulk_modulus_GPa": 32.5}, "ground_state": {"method": "r²SCAN+U", "program": "dft", "energy_above_hull_meV_per_atom": 0, "band_gap_eV": 2.26, "magnetic_order": "antiferromagnetic", "kind_of_order_is_decided_in_this_method": false}, "notes_on_the_results": {"notes": ["With 2% less and more volume (steps of 0.02 in ln V), and the shape and atoms relaxed, in the same magnetic order, the pressure changes by +0.69 and −0.61 GPa, which is a bulk modulus of 32.5 GPa. Each 1% of volume changes a by 0.23%, b by 0.48% and c by 0.29%.", "The r²SCAN+U gap changes by +3 meV when squeezed and by −4 meV when stretched, so dE/d ln V is −0.19 eV and dE/dP is 5.8 meV per GPa.", "The least direct gap changes by −2 meV when squeezed and by +2 meV when stretched, so its dE/d ln V is 0.09 eV and its dE/dP is −2.7 meV per GPa.", "The integral of the spin density's size, which is 0.29 μB per atom, changes by −0.11% when squeezed and by +0.10% when stretched, so d ln m/d ln V is 0.05.", "A slope of under 1 eV in the volume is within the method's error, so even its sign is unsure.", "The remaining notes are on the crystal's structure and ground state.", "The magnetic order is undecided, since the lowest states are too close to rank with confidence.", "The gap depends on the order: in r²SCAN+U and on the same k-points, another state, with a net moment of 2.0 μB per formula unit, has a gap that is 0.06 eV narrower."]}, "run_times": {"this_property": ["r²SCAN+U relaxation in a fixed cell, 8 runs (16 atoms, 160 k-points, spin-polarised): from 37 s (2 steps) to 1.7 min (5 steps) on 16 vCPUs (AMD EPYC), summing to 8.1 min.", "r²SCAN+U single point with band energies, 3 runs (16 atoms, 160 k-points, bands at 52 k-points, spin-polarised): 32 to 47 s each on 16 vCPUs (AMD EPYC), summing to 1.9 min.", "Together these used 2.6 vCPU-hours."]}}